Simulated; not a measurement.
{"formula": "Zr3TiSb2P2", "space_group": "P3m1", "property": "Mössbauer parameters", "of": {"nucleus": "121Sb"}, "method": {"name": "r²SCAN", "program": "dft", "known_error": "In our tests its isomer shifts missed 16 measured ones by 0.5 mm/s on average, and its quadrupole couplings missed 83 measured ones of various elements, three of them Sb's, by 10% in the median."}, "notes": ["The parameters are for atoms at rest. Velocities are for the γ ray of 37.13 keV. The coupling is eQVzz, for the ground level's tabulated quadrupole moment Q of −543 mb (Stone, IAEA, INDC(NDS)-0833, 2021). A site's number counts its element's sites in the structure's order.", "The isomer shift is against InSb, from the density at the nucleus by a straight line that is fitted to the measured shifts of 16 sites. In our tests that line put InSb itself at +0.47 mm/s, and not at zero. How well it ranks similar crystals hasn't been tested.", "Spin–orbit coupling is left out, which can move the gradients at and beside Sb. In our tests it moved some heavy elements' by next to nothing, and Bi's in Bi₂Se₃ by over half."], "values": {"sites": {"Sb1": {"isomer_shift_mm_per_s": 1.07, "quadrupole_coupling_mm_per_s": 2.67, "Vzz_1e21_V_per_m2": -6.09, "asymmetry": 0, "Vzz_axis": "along c"}, "Sb2": {"isomer_shift_mm_per_s": 1.28, "quadrupole_coupling_mm_per_s": 2.33, "Vzz_1e21_V_per_m2": -5.31, "asymmetry": 0, "Vzz_axis": "along c"}}, "mean_isomer_shift_mm_per_s": 1.18}, "structure": {"cell": {"a": 3.795, "c": 13.135}, "sites": [["Zr", "1a", 0, 0, 0], ["Zr", "1a", 0, 0, 0.3014], ["Zr", "1b", "1/3", "2/3", 0.5132], ["Ti", "1b", "1/3", "2/3", 0.8022], ["Sb", "1a", 0, 0, 0.6651], ["Sb", "1b", "1/3", "2/3", 0.1507], ["P", "1c", "2/3", "1/3", 0.4073], ["P", "1c", "2/3", "1/3", 0.8924]], "relaxed_in": "r²SCAN", "starting_structure": "a calculated one from the Open Quantum Materials Database"}, "ground_state": {"method": "r²SCAN", "program": "dft", "energy_above_hull_meV_per_atom": 8, "magnetic_order": "none"}, "notes_on_the_results": {"notes": ["By Löwdin's projections, Sb1's valence shell holds 1.58 s and 3.74 p electrons, of which the p orbital along the axis of Vzz holds 1.29 electrons, and the two across it 1.22 each on average; Sb2's valence shell holds 1.54 s and 3.73 p electrons, of which the p orbital along the axis of Vzz holds 1.29 electrons, and the two across it 1.22 each on average. These counts move charge from anions to cations, so they compare only between sites with like neighbours, and to about 0.03 electron. In our tests an imbalance of under 0.2 electron followed the gradient poorly. In a few test crystals an s electron was worth about −19 mm/s of shift, and a p electron +1."]}, "run_times": {"this_property": ["r²SCAN single point with electric field gradients, 2 runs (8 atoms): 11 s (1,445 k-points) and 27 s (3,388 k-points) on 16 vCPUs (AMD EPYC).", "r²SCAN single point (8 atoms, 676 k-points): 26 s on 4 vCPUs (AMD EPYC).", "Together these used 12 vCPU-minutes."]}}